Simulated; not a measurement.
{"formula": "CaTiN2", "space_group": "Pna2_1", "property": "band gap under pressure", "method": {"name": "r²SCAN, from cells of slightly less and more volume with the shape and atoms relaxed, at 0 K", "program": "dft", "known_error": "In our tests of r²SCAN on nine mostly stiff crystals without moments, the gap's dE/d ln V was on average 1.0 eV from the measured one and its dE/dP 7 meV per GPa, though a soft crystal's error per GPa can be many times that."}, "notes": ["The remaining notes are on the crystal's structure and ground state.", "The gap in r²SCAN is typically 20 to 30% too narrow, by our tests."], "caution": "Some of these results are doubtful; see the notes after them.", "structure": {"cell": {"a": 6.025, "b": 7.364, "c": 5.288}, "sites": [["Ca", "4a", 0.0871, 0.1206, 0], ["Ti", "4a", 0.0663, 0.6264, 0.0251], ["N", "4a", 0.0449, 0.5929, 0.3797], ["N", "4a", 0.1171, 0.1604, 0.4622]], "relaxed_in": "r²SCAN", "starting_structure": "a calculated one from the Alexandria database"}, "values": {"gap_slope_with_pressure_meV_per_GPa": 2.4, "gap_slope_with_log_volume_eV": -0.26, "least_direct_gap_slope_with_log_volume_eV": 0.59, "hydrostatic_bulk_modulus_GPa": 110}, "ground_state": {"method": "r²SCAN", "program": "dft", "energy_above_hull_meV_per_atom": 14, "band_gap_eV": 2.38, "magnetic_order": "none"}, "notes_on_the_results": {"notes": ["With 2% less and more volume (steps of 0.02 in ln V), and the shape and atoms relaxed, the pressure changes by +2.24 and −2.17 GPa, which is a bulk modulus of 110 GPa. Each 1% of volume changes a by 0.33%, b by −0.01% and c by 0.67%.", "The r²SCAN gap changes by +5 meV when squeezed and by −5 meV when stretched, so dE/d ln V is −0.26 eV and dE/dP is 2.4 meV per GPa.", "The least direct gap changes by −13 meV when squeezed and by +10 meV when stretched, so its dE/d ln V is 0.59 eV and its dE/dP is −5.4 meV per GPa.", "A slope of under 1 eV in the volume is within the method's error, so even its sign is unsure.", "The remaining notes are on the crystal's structure and ground state.", "The crystal lies 14 meV per atom above another structure of this formula, a measured one (COD 4002732) in space group Pmmn."]}, "run_times": {"this_property": ["r²SCAN relaxation in a fixed cell, 8 runs (16 atoms, 160 k-points): from 10 s (2 steps) to 29 s (4 steps) on 16 vCPUs, summing to 2.9 min.", "r²SCAN single point with band energies, 3 runs (16 atoms, 54 k-points): from 13 s to 30 s (both of those: bands at 42 k-points) on 4 vCPUs, summing to 60 s.", "Together these used 50 vCPU-minutes."]}}